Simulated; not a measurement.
{"formula": "Ca10AlTi8TaSi10O50", "space_group": "P-1", "property": "effective masses", "method": {"name": "r²SCAN without spin–orbit coupling or phonons, as the bare bands' conductivity masses, averaged over each edge's carriers at 300 K", "program": "The DFT code and BoltzTraP2 26.3.1", "known_error": "We have no test on bands as narrow as its holes', whose masses depend strongly on the functional, and whose real carriers often hop as small polarons, while in our tests the electrons' masses of 12 semiconductors were 8% off HSE06's."}, "notes": ["A carrier's mass is the harmonic mean over directions.", "The distance to the next band is the least at one k-point, among the states within 0.1 eV of the edge.", "A density-of-states mass gives the effective density of states at 300 K, and can lie under the conductivity mass where a band isn't parabolic.", "Values are capped at 50 mₑ. A heavier mass is only rough, and the interpolation's noise can make it far too light.", "The calculated cell is nearly 5 copies of a smaller one. That folds the bands, so the next band can be the same one, brought from another wavevector.", "The remaining notes are on the crystal's structure and ground state.", "In a wide-gap oxide of Ti, V, Nb, Ta, Mo or W, the gap in r²SCAN is typically 0 to 15% below the measured edge of absorption, by our tests."], "values": {"electron_mass_mₑ": 2.1, "electron_masses_by_direction_mₑ": {"at 4° from b": 0.77, "at 9° from the normal to the bc plane": 9.7, "normal to the ab plane": "over 50"}, "electron_density_of_states_mass_mₑ": 3.2, "effective_density_of_conduction_states_at_300_K_per_cm3": 1.5e+20, "distance_to_the_next_conduction_band_eV": 0.0, "hole_mass_mₑ": 3.8, "hole_masses_by_direction_mₑ": {"at 12° from [110]": 1.9, "at 8° from [1−10]": 3.6, "normal to the ab plane": "over 50"}, "hole_density_of_states_mass_mₑ": 2.7, "effective_density_of_valence_states_at_300_K_per_cm3": 1.1e+20, "distance_to_the_next_valence_band_eV": 0.08}, "structure": {"cell": {"a": 6.573, "b": 7.039, "c": 21.96, "alpha": 86.77, "beta": 81.6, "gamma": 66.21}, "sites": [["Ca", "2i", 0.0638, 0.2309, 0.8685], ["Ca", "2i", 0.1376, 0.7539, 0.732], ["Ca", "2i", 0.2658, 0.25, 0.4681], ["Ca", "2i", 0.3325, 0.7454, 0.3318], ["Ca", "2i", 0.4754, 0.2307, 0.068], ["Al", "1a", 0, 0, 0], ["Ti", "2i", 0.2009, 0.0015, 0.6], ["Ti", "2i", 0.2006, 0.5015, 0.6002], ["Ti", "2i", 0.398, 0.4944, 0.1988], ["Ti", "2i", 0.398, 0.9939, 0.2006], ["Ta", "1c", 0, 0.5, 0], ["Si", "2i", 0.0672, 0.7547, 0.8727], ["Si", "2i", 0.1381, 0.2515, 0.7278], ["Si", "2i", 0.2636, 0.7497, 0.4724], ["Si", "2i", 0.3342, 0.2483, 0.3274], ["Si", "2i", 0.455, 0.7544, 0.072], ["O", "2i", 0.0131, 0.2442, 0.9725], ["O", "2i", 0.0546, 0.3834, 0.0857], ["O", "2i", 0.0571, 0.1193, 0.6849], ["O", "2i", 0.0698, 0.592, 0.2248], ["O", "2i", 0.0962, 0.0832, 0.1732], ["O", "2i", 0.1011, 0.9091, 0.4258], ["O", "2i", 0.1265, 0.4091, 0.3741], ["O", "2i", 0.1446, 0.883, 0.9171], ["O", "2i", 0.1412, 0.6173, 0.5151], ["O", "2i", 0.1876, 0.7512, 0.6282], ["O", "2i", 0.2153, 0.2507, 0.572], ["O", "2i", 0.2594, 0.3855, 0.6855], ["O", "2i", 0.2527, 0.1154, 0.2849], ["O", "2i", 0.2746, 0.5964, 0.8257], ["O", "2i", 0.294, 0.9146, 0.0265], ["O", "2i", 0.3017, 0.0877, 0.7735], ["O", "2i", 0.3327, 0.4049, 0.975], ["O", "2i", 0.3439, 0.8834, 0.5149], ["O", "2i", 0.3419, 0.6144, 0.1145], ["O", "2i", 0.3863, 0.7471, 0.2279], ["O", "2i", 0.4089, 0.2479, 0.1716], ["O", "2i", 0.4555, 0.3815, 0.2847], ["O", "2i", 0.4563, 0.1196, 0.8849], ["O", "2i", 0.4717, 0.5888, 0.4259], ["O", "2i", 0.4973, 0.0887, 0.3738]], "relaxed_in": "r²SCAN", "starting_structure": "a calculated one from the Materials Project"}, "ground_state": {"method": "r²SCAN", "program": "dft", "energy_above_hull_meV_per_atom": 1, "magnetic_order": "none"}, "notes_on_the_results": {"notes": ["Electrons: 0.77 mₑ at 4° from b, 9.72 at 9° from the normal to the bc plane and 1500 normal to the ab plane, with a harmonic mean of 2.14. Their density-of-states mass, with all bands and valleys, is 3.25 mₑ. At the edge's own wavevector, the next band lies 0.04 eV higher. Among the states within 0.1 eV of the edge, that vertical distance falls to zero.", "Holes: 1.91 mₑ at 12° from [110], 3.64 at 8° from [1−10] and over 4800 normal to the ab plane, with a harmonic mean of 3.75. Their density-of-states mass, with all bands and valleys, is 2.73 mₑ. At the edge's own wavevector, the next band lies 0.19 eV lower. Among the states within 0.1 eV of the edge, that vertical distance falls to about 0.08 eV."]}, "run_times": {"this_property": ["r²SCAN single point with band energies, 8 runs (80 atoms, 12 k-points): from 19 s (bands at 1 k-point) to 2.8 min (bands at 160 k-points) on 16 vCPUs, summing to 16 min.", "BoltzTraP2, band interpolation and Boltzmann transport (80 atoms, 26 bands, 500 irreducible k-points): 8 s on 4 vCPUs (AMD EPYC).", "Together these used 4.3 vCPU-hours."]}}